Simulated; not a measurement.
{"formula": "NaCrSi2O6", "space_group": "C2/c", "property": "the elastic constants, and the bulk, shear and Young's moduli, in HSE06+D3", "method": {"name": "small strains in HSE06, starting from the crystal as relaxed in HSE06+D3", "program": "dft", "run_in": "HSE06+D3", "as_run": ["The DFT code strained the relaxed crystal in HSE06+D3. Its stresses aren't corrected for its coarse k-mesh, since we make no such correction for a magnetic insulator."], "in_general": "The crystal is relaxed in HSE06, with D3 dispersion if its ground state is in HSE06+D3 or has layers, chains or molecules, and strained slightly along each independent direction, in its magnetic order. Each cell's atoms are relaxed on a coarse k-mesh, and r²SCAN's change of stress on a fine one corrects for that, except in magnetic, correlated or nearly gapless insulators. The moduli are Hill's means at 0 K. The DFT code relaxes the crystal and each strained cell's atoms, and gives the stresses. Our own scripts combine them and fit the constants."}, "notes": ["The DFT code strained the relaxed crystal in HSE06+D3. Its stresses aren't corrected for its coarse k-mesh, since we make no such correction for a magnetic insulator."], "structure": {"cell": {"a": 9.52, "b": 8.642, "c": 5.243, "beta": 107.62}, "sites": [["Na", "4e", 0, 0.2, 0.25], ["Cr", "4e", 0, 0.5919, 0.25], ["Si", "8f", 0.2072, 0.0921, 0.7652], ["O", "8f", 0.1134, 0.4199, 0.137], ["O", "8f", 0.1395, 0.2602, 0.6939], ["O", "8f", 0.1459, 0.0105, 0.9908]], "relaxed_in": "HSE06+D3", "starting_structure": "a measured one from the Crystallography Open Database"}, "values": {"bulk_modulus_in_HSE06+D3_in_GPa": 137, "shear_modulus_in_HSE06+D3_in_GPa": 82, "Young's_modulus_in_HSE06+D3_in_GPa": 206}, "notes_on_the_results": {"notes": ["Elastic constants in GPa (atoms relaxed under strains of about 1%, x along a and y in the plane of a and b): C₁₁ = 241, C₁₂ = 95.7, C₁₃ = 62.9, C₂₂ = 231, C₂₃ = 73.7, C₃₃ = 311, C₄₄ = 77.3, C₅₅ = 59.0, C₆₆ = 107, C₁₅ = 17.2, C₂₅ = 9.8, C₃₅ = 13.7, C₄₆ = −0.4.", "A polycrystal, by Hill's mean: bulk modulus 137 GPa, shear modulus 82.5 GPa, Young's modulus 206 GPa, Poisson's ratio 0.25."]}, "run_times": {"this_calculation": ["HSE06+D3 relaxation in a fixed cell for the elastic constants, 9 runs (20 atoms, 18 k-points, spin-polarised): from 26 s (5 steps) to 1.8 min (6 steps) on 16 vCPUs, summing to 8.6 min."]}}